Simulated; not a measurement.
{"material": "amorphous Si₉₂Mg₈ oxide", "nominal_atomic_percent": {"Mg": 2.74, "O": 65.75, "Si": 31.51}, "how_its_cells_were_made": "The learned potential PET-MAD-S 1.6 cooled 6 melts of about 100 atoms (starting temperature 4200 to 4500 K) at 92 to 99 K/ps, with its pressure corrected to DFT's, to 45% of their starting temperature, and then to 300 K in a few ps. VASP, in r²SCAN+rVV10 without spin, then relaxed each glass's atoms and volume at 0 K. Springs kept the hot anions from pairing. So fast a quench leaves more disorder than a real glass has, and the composition may really crystallise or unmix.", "cell": "Number 4 of 6. One cell's values scatter about the glass's.", "atoms_in_the_cell": {"Mg": 3, "O": 65, "Si": 31}, "structure": {"method": "A learned potential's quench, last relaxed in r²SCAN+rVV10 by our DFT code.", "cubic_cell_side_angstrom": 11.229, "positions_angstrom": {"Mg": [[7.82, 4.48, 5.25], [10.15, 2.3, 1.13], [6.9, 10.55, 5.4]], "O": [[9.42, 10.51, 0.04], [7.17, 1.89, 2.98], [2.74, 11.05, 5.21], [10.62, 7.58, 3.67], [1.6, 4.12, 9.31], [6.7, 4.54, 1.48], [6.09, 5.57, 3.93], [6.73, 4.17, 10.15], [0.81, 0.32, 0.65], [0.09, 5.45, 7.58], [7.17, 11.06, 1.31], [6.48, 7.72, 6.39], [1.63, 0.37, 3.04], [2.17, 0.9, 9.65], [7.43, 8.8, 0.19], [9.17, 2.99, 4.32], [5.83, 2.17, 0.7], [8.47, 5.21, 3.33], [8.57, 6.0, 10.57], [0.4, 9.38, 2.09], [0.91, 0.38, 7.47], [4.92, 9.64, 5.64], [11.05, 5.25, 10.83], [6.85, 6.03, 8.39], [9.49, 1.05, 7.1], [4.17, 8.19, 7.62], [10.96, 8.09, 7.24], [2.56, 2.34, 4.75], [1.38, 6.0, 3.01], [2.21, 4.85, 0.7], [3.46, 8.3, 10.17], [4.92, 8.48, 1.08], [9.0, 9.24, 2.29], [9.6, 1.09, 2.48], [1.16, 6.8, 5.54], [10.75, 5.03, 4.48], [2.17, 4.13, 6.74], [6.96, 7.07, 2.02], [8.22, 0.61, 9.31], [8.29, 0.36, 4.73], [3.81, 4.58, 4.84], [5.35, 0.78, 5.59], [8.49, 7.97, 8.07], [10.23, 7.26, 1.1], [8.41, 5.93, 6.27], [2.03, 9.62, 8.58], [3.66, 0.08, 7.57], [10.08, 9.99, 8.8], [0.28, 1.19, 5.22], [10.7, 1.08, 9.89], [10.49, 7.61, 9.77], [6.45, 3.25, 5.29], [1.98, 7.06, 8.16], [0.76, 2.75, 0.02], [3.92, 5.9, 2.6], [10.44, 3.92, 2.04], [4.34, 2.78, 6.75], [2.78, 9.96, 1.12], [6.88, 1.87, 7.48], [7.4, 10.52, 7.19], [2.43, 7.41, 1.1], [4.28, 7.14, 5.05], [6.04, 6.65, 10.79], [0.06, 2.82, 7.46], [8.16, 2.45, 0.56]], "Si": [[7.06, 5.59, 2.64], [8.64, 1.48, 3.7], [6.81, 3.43, 0.32], [6.31, 7.75, 0.7], [4.49, 5.82, 4.12], [1.12, 4.32, 10.85], [7.1, 1.42, 1.46], [4.12, 11.03, 6.03], [9.82, 4.22, 3.43], [0.91, 1.25, 10.59], [5.83, 2.24, 6.29], [3.39, 8.57, 0.54], [0.96, 4.1, 7.8], [4.93, 8.08, 6.21], [0.74, 6.85, 7.11], [8.27, 9.92, 1.0], [10.07, 6.53, 10.89], [10.38, 8.37, 2.28], [7.63, 6.89, 7.22], [2.2, 11.19, 8.3], [1.75, 0.94, 4.55], [2.48, 5.99, 1.85], [2.92, 8.27, 8.65], [7.08, 5.75, 9.93], [7.98, 0.66, 7.68], [1.42, 10.59, 1.79], [0.35, 6.38, 4.19], [9.57, 11.13, 9.8], [11.03, 1.36, 6.79], [9.96, 8.42, 8.46], [3.23, 3.43, 5.77]]}}, "density": {"method": "The volume that VASP's r²SCAN+rVV10 gave after the learned potential's quench.", "known_error": "It was 4% from the measured density (root mean square) in 45 oxide glasses and dense films.", "g_per_cm3": 2.33}, "thermal_conductivity": {"method": "Calculated by the harmonic theory of Allen and Feldman, in r²SCAN+rVV10 without spin, by our plane-wave PAW DFT code. That relaxed the cell's atoms again at its volume, to 0.003 eV/Å, and found its force constants by perturbation theory, at 500 eV and Γ. They were interpolated to 4×4×4 wavevectors, with the long-ranged forces of the Born charges. A mode's diffusivity sums its couplings to the others by the heat flux, and we gave that sum's delta function a Gaussian's standard deviation of 1.5 meV, which is four spacings of the lower half of the modes. The modes have Bose–Einstein statistics, and the structure is frozen at every temperature. Anharmonicity, the long free paths of sound waves, any electrons' heat and a film's interfaces are left out.", "known_error": "It usually reads low, and it failed its check on films. For about 55 bulk oxide glasses at room temperature, it gave a median 0.8 of the measured value, and 0.65 to 1.1 for eight in ten. About a quarter of those were measured as diffusivities, which we multiplied by our own heat capacities. For 19 oxide and nitride films the median was 0.8 too, but that range was 0.5 to 1.6, and it predicted the changes between one laboratory's films no better than assuming none. In–Zn and In–Ga–Zn oxides read 0.45 to 0.75, and no oxide of Hf or Zr could be checked. Other temperatures are nearly unchecked, and the cold values can be much lower still, as Si₃N₄'s was at 100 K.", "at_300_k_w_per_m_k": 0.956, "along_x_y_and_z_at_300_k_w_per_m_k": [0.809, 1.08, 0.982], "by_temperature_w_per_m_k": {"100 K": 0.469, "150 K": 0.657, "200 K": 0.788, "250 K": 0.884, "300 K": 0.956, "400 K": 1.06, "500 K": 1.12, "600 K": 1.16}}, "dielectric_response": {"method": "Perturbation theory in r²SCAN+rVV10 by our DFT code, on a shifted 2×2×2 mesh, with the ions' part from the harmonic modes at Γ. One soft mode can dominate that part in a cell.", "known_error": "These weren't themselves checked against measurements. In 356 oxide cells both constants were a median 2% above those of a method in VASP, whose static constant erred by about 25% against measured oxides. That one was 1.6 to 1.8 times too high for five of nine films with much La or Zr, and only 0.4 to 0.6 of the four highest measured constants, those of Nb₂O₅, SrTa₂O₆, LaLuO₃ and a bismuth borate.", "electronic_dielectric_constant": 2.22, "static_dielectric_constant": 4.42, "mean_born_charges_e": {"Mg": 1.94, "O": -1.62, "Si": 3.22}}, "run_times": ["r²SCAN+rVV10 relaxation, perturbation theory with a field and Allen–Feldman sums in our DFT code (99 atoms): 399 s on 16 vCPUs (AMD EPYC)."]}